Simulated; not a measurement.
{"formula": "Mn3Ta2O8", "space_group": "I4_1/a", "property": "the band gap as a Kohn–Sham gap plus an explicit derivative discontinuity", "method": {"name": "the GLLB-SC potential, starting from the crystal as relaxed in r²SCAN+U (U = 1.7 eV on Mn)", "program": "GPAW 26.7.0", "run_in": "GLLB-SC", "in_general": "Kuisma and colleagues' potential (2010) models exact exchange, and jumps when an electron is added. It runs self-consistently on the ground state's structure, in any antiferromagnetic order, without spin–orbit coupling. Against measured gaps (Tran and Blaha's list, 2017), at measured cells, ours err by 0.35 eV without bias for 29 common s–p semiconductors. They average 0.8 eV too high for 19 wide-gap insulators, and 0.9 too low for four copper(I) compounds. GPAW gives the levels and the discontinuity, and our own scripts find the band edges. Any check in JDFTx uses pseudopotentials from an atomic solver of our own, since it can't read GPAW's files.", "caveats": ["GLLB-SC is erratic for antiferromagnets. In our tests Fe₂O₃'s gap lay 2.8 eV over the measured one, and those of MnO, Cr₂O₃, CoO and NiO 0.3 to 1.3 under."]}, "notes": ["GLLB-SC is erratic for antiferromagnets. In our tests Fe₂O₃'s gap lay 2.8 eV over the measured one, and those of MnO, Cr₂O₃, CoO and NiO 0.3 to 1.3 under. Where a second program found a gap too, that differed from GPAW's by up to 0.9 eV."], "structure": {"origin_choice": 2, "cell": {"a": 11.274, "c": 9.83}, "sites": [["Mn", "4a", 0, 0.25, 0.125], ["Mn", "4b", 0, 0.25, 0.625], ["Mn", "16f", 0.1156, 0.0443, 0.4065], ["Ta", "16f", 0.0762, 0.0549, 0.8705], ["O", "16f", 0.0374, 0.3968, 0.0194], ["O", "16f", 0.0504, 0.3785, 0.466], ["O", "16f", 0.062, 0.4472, 0.7534], ["O", "16f", 0.1777, 0.4609, 0.2454]], "relaxed_in": "r²SCAN+U (U = 1.7 eV on Mn)", "starting_structure": "a measured one from the Crystallography Open Database"}, "values": {"band_gap_in_GLLB-SC_in_eV": 4.92, "excess_of_the_least_direct_gap_over_the_band_gap_in_GLLB-SC_in_eV": 0.02}, "notes_on_the_results": {"notes": ["Band gap in GLLB-SC, by GPAW, on the structure and in the magnetic order that r²SCAN+U gave: 4.92 eV, indirect, from the zone-boundary point k = (0.5, 0.5, 0.5) to the zone-boundary point k = (1, 0, 0). The least direct gap is 4.94 eV, at the zone-boundary point k = (1, 0, 0). Here k is in the reciprocal axes of the conventional cell.", "The Kohn–Sham levels lie 3.85 eV apart, and the derivative discontinuity raises the empty ones by 1.07 eV.", "Band gap in r²SCAN+U itself, by our DFT code in the ground state: 2.91 eV, indirect, from the zone-boundary point k = (0.5, 0.5, 0.5) to Γ.", "Moments within atomic spheres in GLLB-SC: Mn 4.66 μB (r²SCAN+U has 3.96 to 4.30)."]}, "run_times": {"this_calculation": ["GPAW, GLLB-SC ground state and band-edge search (52 atoms, 3×3×3 k-mesh, spin-polarised): 4.0 h on 16 vCPUs (AMD EPYC)."]}}